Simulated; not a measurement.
{"formula": "MnSb2O6", "space_group": "C2/m", "property": "Bader charges", "method": {"name": "r²SCAN+U (U = 1.7 eV on Mn), with Bader's analysis of the density", "program": "our DFT code", "known_error": "In our tests on over 100 crystals, our DFT code's and VASP's mean charges of an element differed by 0.01 e in the median, and by about 0.3 e at most, in perchlorates, where our DFT code's match a calculation with all the electrons."}, "notes": ["A Bader charge is not an oxidation state: in a salt it's usually smaller, and in an alloy it also counts how the atoms share the space.", "Our own script averages the atoms' charges, and gives any maximum of the density on a bond between two like atoms of a non-metal or metalloid to those atoms.", "Electrons between the atoms, as in an electride, count as an atom's unless the density has a maximum there.", "The values leave out spin–orbit coupling.", "The remaining notes are on the crystal's structure and ground state.", "r²SCAN+U can choose the wrong magnetic order, or give one to a crystal that really has none."], "caution": "The crystal's structure or ground state is in some doubt; see the notes after the results.", "structure": {"cell": {"a": 9.112, "b": 6.824, "c": 7.331, "beta": 110.65}, "sites": [["Mn", "4i", 0.3405, 0, 0.343], ["Sb", "2a", 0, 0, 0], ["Sb", "2c", 0, 0, 0.5], ["Sb", "4i", 0.3276, 0, 0.8224], ["O", "4g", 0, 0.3065, 0], ["O", "4i", 0.0927, 0, 0.2861], ["O", "4i", 0.2246, 0, 0.0223], ["O", "4i", 0.4336, 0, 0.6434], ["O", "8j", 0.1632, 0.1872, 0.659]], "relaxed_in": "r²SCAN+U (U = 1.7 eV on Mn)", "starting_structure": "a calculated one from the Materials Project"}, "values": {"mean_charges_e": {"Mn": 1.64, "Sb": 3.02, "O": -1.28}, "mean_basin_volumes_Å3": {"Mn": 9.2, "Sb": 9.5, "O": 13.1}}, "ground_state": {"method": "r²SCAN+U", "program": "our DFT code", "energy_above_hull_meV_per_atom": 60, "magnetic_order": "antiferromagnetic"}, "notes_on_the_results": {"notes": ["The remaining notes are on the crystal's structure and ground state.", "The crystal lies 60 meV per atom above another structure of this formula, a measured one (COD 1530956) in space group P321.", "The crystal comes out as a metal with its U, which suits insulators: a U favours moments, and an order of charges or orbitals that would open a gap can be missed."]}, "run_times": {"this_property": ["Our DFT code, r²SCAN+U single point with Bader charges (36 atoms, 240 k-points, spin-polarised): 7.7 min on 16 vCPUs (Intel Xeon)."]}}